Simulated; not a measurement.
{"formula": "SrZr6O2F22", "space_group": "P6_3mc", "property": "point defect", "of": {"defect": "F vacancy", "site": ["F", "2a", 0, 0, 0.3074]}, "method": {"name": "HSE06 supercell at one k-point, with the atoms held where r²SCAN left them after a search in PBEsol, and corrected for its size", "program": "VASP 6.6.1, with our DFT code for the band gap and the permittivities, and pydefect 0.10.1 for the correction", "known_error": "Seven anion vacancies' levels were 0.5 eV from measured ones on average."}, "notes": ["The remaining notes are on the crystal's structure and ground state.", "The gap of a halide in r²SCAN is typically 25 to 35% too narrow, by our tests."], "caution": "Some of these results are doubtful; see the notes after them.", "structure": {"cell": {"a": 7.51, "c": 15.03}, "sites": [["Sr", "2b", "1/3", "2/3", 0.0069], ["Zr", "6c", 0.1731, 0.8269, 0.3751], ["Zr", "6c", 0.1791, 0.8209, 0.652], ["O", "2b", "1/3", "2/3", 0.3535], ["O", "2b", "1/3", "2/3", 0.6772], ["F", "2a", 0, 0, 0.3074], ["F", "6c", 0.1135, 0.8865, 0.118], ["F", "6c", 0.1244, 0.8756, 0.9275], ["F", "6c", 0.1971, 0.8029, 0.5148], ["F", "6c", 0.4918, 0.5082, 0.1143], ["F", "6c", 0.493, 0.507, 0.9114], ["F", "12d", 0.0019, 0.331, 0.7635]], "relaxed_in": "r²SCAN", "starting_structure": "a guess, made by putting other elements into another crystal's structure, and relaxing or resizing it with learned potentials"}, "values": {"host_band_gap_eV": 6.78, "stable_charges": null, "transition_levels": [{"charges": "+1/-1", "above_valence_band_eV": null, "below_conduction_band_eV": null}]}, "ground_state": {"method": "r²SCAN", "program": "our DFT code", "energy_above_hull_meV_per_atom": 0, "magnetic_order": "none"}, "notes_on_the_results": {"notes": ["The perfect crystal gains by a distortion that a defect or a carrier set off in another calculation, so it is probably unstable at 0 K, and these numbers are for the undistorted form.", "Charges from +1 to −1 were calculated, in a supercell of 186 atoms whose images lie 13.0 Å apart. There, at one mean-value k-point, away from Γ, VASP relaxed eight defect structures with PBEsol, and then, with r²SCAN, the best at each charge that the defect held. A relaxation stops, often at its first step in the second functional, once it is predicted to gain under 4 meV more in the first or 8 meV in the second, and that gain is counted. One that runs out of steps may have up to 50 meV left. The size correction (after Kumagai and Oba) uses a static permittivity of 11 to 32 by axis. Of three sites it is on the one that is lowest at a charge of +1, by 0.01 and 1.38 eV in PBEsol. Its other charges were started only there, and on another site its levels may differ. Of the seven sites that F has, only three were calculated.", "VASP then ran HSE06 on three of the defect's structures and on the perfect cell, with the atoms held. Those are the states that were stable in r²SCAN or might become so, and the hybrid hasn't tested any other charge. The valence-band top is the perfect cell's highest level, moved by r²SCAN's step from its k-point to the true top, and the gap of 6.8 eV is HSE06's by our DFT code.", "As the Fermi level rises through the gap, the defect's charge seems to go from +1 to −1. (+1/−1) isn't settled: at a charge of 0, the study in r²SCAN, with self-interaction taken out, traps its electron, and the hybrid binds it less than that study does, and by under 0.6 eV if at all, on a structure from that study. Whatever that state's energy, the charges +1 and −1 cross 6.34 eV above the valence-band top and 0.43 eV below the conduction-band bottom, so the donor level is at least that deep. The charge of −1 may not be stable at all, since the state at a charge of 0 may lie lower.", "Counting from the valence-band top, the study from r²SCAN's energies, in the same gap, has (+1/0) at 5.53 eV; (0/−1) unsettled at 6.70 eV. That study's energy at a charge of 0 isn't plain r²SCAN's, whose self-interaction tends to spread a carrier. The trapped electron's energy is taken from its orbital, as calculated in the same structure without that carrier.", "At a charge of +1, its 9 nearest F (at first 2.43 to 2.56 Å away) move by 0.1 to 0.3 Å inwards, and its 3 nearest Zr (at first 2.47 Å away) move about 0.15 Å outwards. At a charge of −1, its 9 nearest F (at first 2.43 to 2.56 Å away) move by up to 0.3 Å inwards, and its 3 nearest Zr (at first 2.47 Å away) move about 0.1 Å outwards.", "With self-interaction taken out, the study in r²SCAN traps an electron 1.25 eV from the conduction-band bottom, at a charge of 0. Methods can differ by half an eV or more on such a carrier, even on one structure.", "These further numbers aren't settled. A state at a charge of 0 isn't counted, since a carrier is bound less than in r²SCAN with its self-interaction taken out. If it is counted, then by HSE06's own states, at +1, 0 and −1, the metastable (+1/0) lies 0.43 eV below the conduction-band bottom.", "HSE06 often makes so wide a gap too narrow, by a few tenths of an eV or, in the widest, by over 2 eV, so levels may lie further from one edge or both than is given, and one just inside the true gap may be missed."]}, "run_times": {"this_property": ["Our DFT code, r²SCAN single point (62 atoms, 18 k-points): 38 s on 4 vCPUs (AMD EPYC).", "Our DFT code, HSE06 single point with band energies (62 atoms, 18 k-points, bands at 1 k-point): 3.6 min on 32 vCPUs (AMD EPYC).", "Our DFT code, r²SCAN single point with band energies (62 atoms, 32 k-points, bands at 4 k-points): 21 s on 16 vCPUs (AMD EPYC).", "Our DFT code, r²SCAN DFPT Γ-point phonons, permittivity and Born charges with their ground state (62 atoms, 18 k-points, further k-points of its own for the field's response): 4.3 min on 16 vCPUs (AMD EPYC).", "pydefect, finite-size charge corrections, 15 runs: 2 to 5 s each on 4 vCPUs, summing to 54 s.", "Its runs, timed or not, include those on the perfect crystal, and the semilocal search for the defect's structures."]}}